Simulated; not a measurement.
{"formula": "Ca2AgIn5", "space_group": "I4/mmm", "property": "electric field gradients and quadrupole couplings", "method": {"name": "r²SCAN", "program": "dft", "known_error": "In our tests on 74 crystals, 83 quadrupole couplings of various elements lay typically 10% from the measured ones, and within 25% four times in five, though small ones can be far off."}, "notes": ["The gradients are for atoms at rest. Vzz is the tensor's principal value of largest size. A coupling is the size of eQVzz/h, for the isotope's tabulated quadrupole moment Q (Stone, IAEA, INDC(NDS)-0833, 2021). A site's number counts its element's sites in the structure's order.", "Spin–orbit coupling is left out, which can move the gradients at and beside In. In our tests it moved some heavy elements' by next to nothing, and Bi's in Bi₂Se₃ by over half."], "caution": "Some of these results are doubtful; see the notes after them.", "structure": {"cell": {"a": 6.506, "c": 9.34}, "sites": [["Ca", "4c", 0, 0.5, 0], ["Ag", "2a", 0, 0, 0], ["In", "2b", 0, 0, 0.5], ["In", "8f", 0.25, 0.25, 0.25]], "relaxed_in": "r²SCAN", "starting_structure": "a calculated one from the Alexandria database"}, "values": {"sites": {"Ca": {"Vzz_1e21_V_per_m2": 0.18, "asymmetry": 0.63, "isotope": "43Ca", "quadrupole_coupling_size_MHz": 0.176, "highest_NQR_line_MHz": 0.036}, "Ag": {"Vzz_1e21_V_per_m2": -2.29, "asymmetry": 0.0}, "In1": {"Vzz_1e21_V_per_m2": 6.59, "asymmetry": 0.0, "Vzz_axis": "along c", "isotope": "115In", "quadrupole_coupling_size_MHz": 123, "highest_NQR_line_MHz": 20.5}, "In2": {"Vzz_1e21_V_per_m2": 6.53, "asymmetry": 0.06, "Vzz_axis": "at right angles to c", "isotope": "115In", "quadrupole_coupling_size_MHz": 122, "highest_NQR_line_MHz": 20.3}}}, "ground_state": {"method": "r²SCAN", "program": "dft", "energy_above_hull_meV_per_atom": 103, "magnetic_order": "none"}, "notes_on_the_results": {"notes": ["By Löwdin's projections, In1's p orbital along the axis of Vzz holds 0.59 electrons, and the two across it 0.74 each on average; In2's p orbital along the axis of Vzz holds 0.61 electrons, and the two across it 0.75 each on average. These counts move charge from anions to cations, so they compare only between sites with like neighbours, and to about 0.03 electron. In our tests an imbalance of under 0.2 electron followed the gradient poorly.", "At Ca and Ag, a coarser mesh of k-points may change the gradient by up to a quarter, or by 0.04 × 10²¹ V/m² where it is small."]}, "run_times": {"this_property": ["r²SCAN single point with electric field gradients (8 atoms, 2,025 k-points): 7 s on 16 vCPUs (AMD EPYC).", "r²SCAN single point with electric field gradients (8 atoms, 10×10×10 k-mesh): 39 s on 4 vCPUs (Intel Xeon).", "r²SCAN single point (8 atoms, 432 k-points): 30 s on 4 vCPUs (Intel Xeon).", "Together these used 6.5 vCPU-minutes."]}}